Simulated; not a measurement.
{"formula": "La2S3", "space_group": "Pnma", "property": "band gap under pressure", "method": {"name": "r²SCAN+rVV10, from cells of slightly less and more volume with the shape and atoms relaxed, at 0 K", "program": "dft", "known_error": "In our tests of r²SCAN on nine mostly stiff crystals without moments, the gap's dE/d ln V was on average 1.0 eV from the measured one and its dE/dP 7 meV per GPa, though a soft crystal's error per GPa can be many times that."}, "notes": ["The remaining notes are on the crystal's structure and ground state.", "A crystal with this formula and space group has been made, but this one began from another, predicted structure, and needn't have the same arrangement of atoms.", "The gap in r²SCAN+rVV10 is typically 20 to 30% too narrow, by our tests."], "caution": "The crystal's structure or ground state is in some doubt; see the notes after the results.", "values": {"gap_slope_with_pressure_meV_per_GPa": -32.0, "gap_slope_with_log_volume_eV": 2.38, "least_direct_gap_slope_with_log_volume_eV": 2.38, "hydrostatic_bulk_modulus_GPa": 74.4}, "structure": {"cell": {"a": 11.174, "b": 4.121, "c": 10.866}, "sites": [["La", "4c", 0.0077, 0.25, 0.186], ["La", "4c", 0.1908, 0.25, 0.5071], ["S", "4c", 0.1207, 0.25, 0.9446], ["S", "4c", 0.2708, 0.25, 0.201], ["S", "4c", 0.4524, 0.25, 0.8735]], "relaxed_in": "r²SCAN+rVV10", "starting_structure": "a calculated one from the Alexandria database"}, "ground_state": {"method": "r²SCAN+rVV10", "program": "dft", "energy_above_hull_meV_per_atom": 6, "band_gap_eV": 1.11, "magnetic_order": "none"}, "notes_on_the_results": {"notes": ["With 2% less and more volume (steps of 0.02 in ln V), and the shape and atoms relaxed, the pressure changes by +1.56 and −1.42 GPa, which is a bulk modulus of 74.4 GPa. Each 1% of volume changes a by 0.25%, b by 0.28% and c by 0.47%.", "The r²SCAN+rVV10 gap changes by −46 meV when squeezed and by +49 meV when stretched, so dE/d ln V is 2.38 eV and dE/dP is −32.0 meV per GPa.", "The gap stays direct, so the least direct gap has nearly the same slope.", "The remaining notes are on the crystal's structure and ground state.", "The crystal lies 6 meV per atom above another structure of this formula, a measured one (COD 1527122) in space group Pnma too but with its atoms arranged differently."]}, "run_times": {"this_property": ["r²SCAN+rVV10 relaxation in a fixed cell, 6 runs (20 atoms, 84 k-points): from 18 s (3 steps) to 29 s (4 steps) on 16 vCPUs (AMD EPYC), summing to 2.3 min.", "r²SCAN+rVV10 single point with band energies, 3 runs (20 atoms, 20 k-points, bands at 24 k-points): 10 to 12 s each on 16 vCPUs (AMD EPYC), summing to 33 s.", "Together these used 46 vCPU-minutes."]}}